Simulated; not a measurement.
{"formula": "Sc6RuGa2", "space_group": "P-62m", "property": "optical response and colour of a metal", "method": {"name": "r²SCAN", "program": "dft", "known_error": "In our tests on 21 metals, its reflectance near 633 nm missed the measured one by 4 percentage points in the median, but by 19 to 28 in copper, TiN and AuAl₂, and in an earlier test by 38 in VN."}, "notes": ["The spectrum is that of independent particles, without local fields or spin–orbit coupling. The free electrons' damping isn't calculated, but taken as 0.1 eV. The transitions between bands are smeared by 0.1 eV, and their lifetimes, which would smooth peaks and dips, are left out.", "A reflectance is a flat surface's at normal incidence, and the colour is that of its mirror reflection in daylight. They and ε are means over polarisations. The film is free-standing and has that mean ε, and the sunlight is AM1.5G. The sphere is far smaller than the wavelength, and a value for a range is a mean over photon energy. The dip is the lowest clear local minimum from 390 to 750 nm, and its place is only rough.", "These are the figures of the magnetic order that is given, and can change much with that order. The plasma energy and colour can be far off if the moments are false.", "The lowest plasmon is taken as the first energy at which ε₁ rises through zero with an ε₂ under 2, or under 5 if that zero is sharp. The strongest peak of energy loss can lie far higher. Over 8 eV ε₁ often grazes zero, so the plasmon can be many eV wide, and another zero could have counted. Its energy hasn't been tested against measurement."], "caution": "The crystal's structure or ground state is in some doubt; see the notes after the results.", "structure": {"cell": {"a": 7.621, "c": 3.712}, "sites": [["Sc", "3f", 0.4006, 0, 0], ["Sc", "3g", 0.7498, 0, 0.5], ["Ru", "1a", 0, 0, 0], ["Ga", "2d", "1/3", "2/3", 0.5]], "relaxed_in": "r²SCAN", "starting_structure": "a calculated one from the Alexandria database"}, "values": {"unscreened_plasma_energy_of_free_electrons_eV": 2.31, "least_unscreened_plasma_energy_over_polarisations_eV": 1.34, "polarisation_of_plasmon_and_onset": "along c", "lowest_plasmon_eV": 13.69, "interband_onset_eV": null, "reflectance_percent": {"450 nm": 43, "550 nm": 40, "633 nm": 48, "650 nm": 49}, "permittivity_at_633_nm": {"ε1": -1.1, "ε2": 13}, "dip_in_reflectance": {"wavelength_nm": 530, "reflectance_percent": 40}, "interband_ε2": {"0.5 eV": 72, "0.75 eV": 59, "1 eV": 38, "1.25 eV": 27, "1.5 eV": 19, "2 eV": 12, "3 eV": 13, "5 eV": 7.8}, "plasmonic_quality_−ε1/ε2_at_633_nm": 0.09, "colour_CIELAB": {"L*": 71, "a*": 6, "b*": -1, "C*": 6}, "sunlight_absorbed_by_an_opaque_piece_percent": 45, "daylight_through_a_10_nm_film_percent": 37, "width_of_hyperbolic_range_eV": 0.0, "absorption_of_a_small_sphere_in_water_um2_per_um3": {"400 to 700 nm": 17, "700 to 1350 nm": 6.7}, "mean_interband_ε2_from_800_to_2500_nm": 42}, "ground_state": {"method": "r²SCAN", "program": "dft", "energy_above_hull_meV_per_atom": 35, "magnetic_order": "ferromagnetic", "kind_of_order_is_decided_in_this_method": false}, "notes_on_the_results": {"notes": ["The free electrons' plasma energy is 2.31 eV (1.3 across c and 3.5 along c). The plasmon is given for light polarised along c, where the crystal conducts best. That polarisation's ε₁ first rises through zero at 2.15 eV, but with an ε₂ of 9.6 that is too damped to count as a plasmon. The lowest zero that is sharp, or has little loss, is the plasmon at 13.69 eV.", "Up to 8 eV, the mean ε₂ of the transitions between bands has a local peak of 13 at 2.9 eV. For light polarised along c, the ε₂ of the transitions between bands is already over 1 at 0.3 eV, the lowest energy that is looked at, so no onset is given. A clear window, in which it stays under 1 just above the plasmon, is looked for only where the plasmon lies under 5 eV.", "The absorption of a small sphere of it in water has no strong, clear peak between 0.5 and 5 eV, but rises to 64 μm² per μm³ by 5 eV. The sphere's plasmon needs ε₁ near −3.5 and a small ε₂.", "From 0.3 eV, the lowest energy that is looked at, to 0.76 eV, ε₁ is negative for one polarisation and positive for another, and that is the widest of several such stretches. But to count as hyperbolic it has to be larger in size than ε₂ in both, and no such range is 0.05 eV wide. Within that stretch it comes nearest at 0.34 eV, where ε is 43 + 71i across c and −49 + 79i along c.", "The remaining notes are on the crystal's structure and ground state.", "The magnetic order is undecided, since the lowest states are too close to rank with confidence. DFT often gives a metal weak moments that the real one lacks, so this one's may not be real."]}, "run_times": {"this_property": ["r²SCAN single point with independent-particle optics (9 atoms, 637 k-points, 145 bands, k·p interpolation between the k-points, spin-polarised): 4.2 min on 4 vCPUs (AMD EPYC)."]}}